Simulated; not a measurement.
{"formula": "Sc2MgCo9", "space_group": "R-3m", "property": "Bader charges", "method": {"name": "r²SCAN, with Bader's analysis of the density", "program": "our DFT code", "known_error": "In our tests on over 100 crystals, our DFT code's and VASP's mean charges of an element differed by 0.01 e in the median, and by about 0.3 e at most, in perchlorates, where our DFT code's match a calculation with all the electrons."}, "notes": ["Sites are numbered by element in the order of the structure's list, and are given only where an element's atoms differ by 0.05 e or more.", "A Bader charge is not an oxidation state: in a salt it's usually smaller, and in an alloy it also counts how the atoms share the space.", "Our own script averages the atoms' charges, and gives any maximum of the density on a bond between two like atoms of a non-metal or metalloid to those atoms.", "Electrons between the atoms, as in an electride, count as an atom's unless the density has a maximum there.", "The remaining notes are on the crystal's structure and ground state.", "r²SCAN puts the magnetic metals Cr, Fe and Co too low in energy beside many of their compounds, so one that has been made can seem unstable, most of all where that element is among its competing phases.", "r²SCAN can give a metal moments that are too large, or that the real one lacks, and can choose the wrong order."], "structure": {"cell": {"a": 4.868, "c": 23.274}, "sites": [["Sc", "6c", 0, 0, 0.1404], ["Mg", "3a", 0, 0, 0], ["Co", "3b", 0, 0, 0.5], ["Co", "6c", 0, 0, 0.3339], ["Co", "18h", 0.1653, 0.8347, 0.2497]], "relaxed_in": "r²SCAN", "starting_structure": "a calculated one from the Alexandria database"}, "values": {"mean_charges_e": {"Sc": 1.5, "Mg": 1.6, "Co": -0.51}, "charges_of_unlike_sites_e": {"Co1": -0.63, "Co2": -0.38, "Co3": -0.54}, "mean_basin_volumes_Å3": {"Sc": 10.6, "Mg": 6.0, "Co": 14.7}}, "ground_state": {"method": "r²SCAN", "program": "our DFT code", "energy_above_hull_meV_per_atom": 51, "magnetic_order": "ferromagnetic"}, "run_times": {"this_property": ["Our DFT code, r²SCAN single point with Bader charges (12 atoms, 675 k-points, spin-polarised): 55 s on 16 vCPUs (Intel Xeon)."]}}